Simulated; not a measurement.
{"formula": "Sn2SeS", "space_group": "Pmc2_1", "property": "orbital make-up of the electronic states", "method": {"name": "r²SCAN+rVV10, with Löwdin's projections of the states", "program": "our DFT code", "known_error": "In our tests on 61 crystals, our DFT code and VASP agreed within 0.05 eV on a centre and 1 point on a share nine times in ten, but another choice of orbitals often changes a share by 10 to 60% of itself, and typically moves a centre by 0.1 eV, or by 0.3 for an early metal's d and 0.7 for a metal's p."}, "notes": ["Our DFT code projects the states on free atoms' orbitals, made orthogonal by Löwdin's method, and our own script averages over energy, so counts and shares are approximate.", "A shell's centre is the mean energy of the middle 80% of its filled states, over all its element's atoms, and its marks are the means around their 10% and 90% points. Its count includes its share of the bonds, so a formally empty shell has one too.", "Energies are from the valence-band top, and states are counted down to −17 eV. A shell may have gaps between its marks, so its centre is a mean and needn't be a level. Weight in a distant band can pull a mark far out, and the centre too.", "The shares of the highest filled and the lowest empty state are means over any states that are degenerate with them. Those within 0.3 eV can differ, since a flatter band nearby can outweigh that state.", "The rest of the states lies in shells that aren't named, such as most elements' outer s, or in no orbital, as between the atoms.", "These states are calculated without spin–orbit coupling, which would split Se 4p and Sn 5p."], "caution": "The crystal's structure or ground state is in some doubt; see the notes after the results.", "values": {"filled_shells": {"Sn 5s": {"electrons_per_atom": 1.8, "centre_eV": -5.99, "lower_mark_eV": -9.7, "upper_mark_eV": -1.1}, "Sn 5p": {"electrons_per_atom": 1.8, "centre_eV": null, "lower_mark_eV": null, "upper_mark_eV": -1.3}, "Se 4p": {"electrons_per_atom": 4.5, "centre_eV": -3.14, "lower_mark_eV": -6.6, "upper_mark_eV": -1.1}, "S 3p": {"electrons_per_atom": 4.6, "centre_eV": -3.34, "lower_mark_eV": -6.7, "upper_mark_eV": -1.3}}, "shares_within_0.3_eV_of_the_valence_band_top_percent": {"Se 4p": 38, "Sn 5s": 37, "Sn 5p": 13, "S 3p": 9, "the rest": 3}, "shares_within_0.3_eV_of_the_conduction_band_bottom_percent": {"Sn 5p": 61, "Se 4p": 9, "S 3p": 7, "Sn 5s": 7, "the rest": 16}, "shares_of_the_highest_filled_state_percent": {"Se 4p": 43, "Sn 5s": 41, "Sn 5p": 12, "S 3p": 1, "the rest": 4}, "shares_of_the_lowest_empty_state_percent": {"Sn 5p": 65, "Se 4p": 7, "S 3p": 6, "Sn 5s": 3, "the rest": 19}}, "structure": {"cell": {"a": 4.034, "b": 4.538, "c": 11.339}, "sites": [["Sn", "2a", 0, 0.1071, 0], ["Sn", "2b", 0.5, 0.3547, 0.2362], ["Se", "2a", 0, 0.2367, 0.7602], ["S", "2b", 0.5, 0.2631, 0.4642]], "relaxed_in": "r²SCAN+rVV10", "starting_structure": "a calculated one from the Materials Project"}, "ground_state": {"method": "r²SCAN+rVV10", "program": "our DFT code", "energy_above_hull_meV_per_atom": 5, "magnetic_order": "none"}, "notes_on_the_results": {"notes": ["Part of Sn 5p lies far down, among the s bands, which pull its lower mark down to −12.6 eV, and can pull its centre too, which comes out at −4.33 eV, so neither is given as a value.", "The remaining notes are on the crystal's structure and ground state.", "At its size, the gap in r²SCAN+rVV10 is typically 20 to 40% too narrow, by our tests, and can be under half the real one."]}, "run_times": {"this_property": ["Our DFT code, r²SCAN+rVV10 single point with density of states (8 atoms, 147 k-points, 840-point k-mesh for the density of states): 26 s on 16 vCPUs (AMD EPYC)."]}}